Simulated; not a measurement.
{"formula": "BaCu2GeS4", "space_group": "P3_121", "property": "spontaneous polarisation and its reversal", "method": {"name": "the symmetry of the structure as r²SCAN relaxed it, within 0.03 Å", "program": "dft", "known_error": "A shallow polar well can be lost in this method, as that of SbSI, a real ferroelectric, was in our tests."}, "notes": ["The remaining notes are on the crystal's structure and ground state.", "A measured crystal that otherwise matches it is reported with a distortion to a lower symmetry, which the calculated one lacks.", "r²SCAN puts Cu's and Ag's filled d levels too high, so such a compound's gap is typically 0.6 to 1.1 eV too narrow, and can close."], "structure": {"cell": {"a": 6.229, "c": 15.446}, "sites": [["Ba", "3a", 0.4318, 0, "1/3"], ["Cu", "6c", 0.0684, 0.4218, 0.4221], ["Ge", "3b", 0.2886, 0, "5/6"], ["S", "6c", 0.0461, 0.5306, 0.0528], ["S", "6c", 0.0944, 0.7632, 0.498]], "relaxed_in": "r²SCAN", "starting_structure": "a measured one from the Crystallography Open Database"}, "values": {"spontaneous_polarisation_μC_per_cm2": 0}, "ground_state": {"method": "r²SCAN", "program": "dft", "energy_above_hull_meV_per_atom": 0, "magnetic_order": "none"}, "notes_on_the_results": {"notes": ["The polar starting structure relaxes into one that isn't polar, and so has nothing to reverse.", "The remaining notes are on the crystal's structure and ground state.", "The crystal's relaxation began in space group P3_1 with 24 atoms in the primitive cell, and ended within 0.03 Å of the higher symmetry of space group P3_121."]}}